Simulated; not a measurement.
{"formula": "Y2Pt3CuSi4", "space_group": "P-4m2", "property": "surface energy and work function", "of": {"face": "(1 1 2)", "termination": "PtSi, with Y2PtCuSi2 at 0.61 Å beneath it as cut"}, "method": {"name": "r²SCAN on a slab", "program": "dft", "known_error": "In our r²SCAN tests, work functions were 0.2 eV too low on average and up to 0.7 (37 faces of 16 crystals), and five elements' mean surface energies within 21% of measurement; compounds' are untested."}, "notes": ["The surface stress is rough: in our test on one face of a metal, it went from 0.8 to 1.9 N/m with the mesh and the thickness.", "The cut breaks 11.9 Y–Si (3.13 to 3.25 Å), 8.9 Pt–Si (2.41 to 2.44 Å), 8.9 Y–Pt (3.18 to 3.20 Å), 3.0 Cu–Si (2.44 Å), 3.0 Pt–Cu (2.92 Å) and 3.0 Y–Cu (3.20 Å) bonds per nm², for the two new faces together.", "The slab is bare and stoichiometric. A learned potential (PET-OMat) chose its cut and starting positions, from which r²SCAN relaxed it. A reconstruction may have been missed, and no other thickness was tried.", "The values leave out spin–orbit coupling."], "structure": {"cell": {"a": 4.124, "c": 9.919}, "sites": [["Y", "2g", 0, 0.5, 0.2466], ["Pt", "1a", 0, 0, 0], ["Pt", "2g", 0, 0.5, 0.626], ["Cu", "1b", 0.5, 0.5, 0], ["Si", "1c", 0.5, 0.5, 0.5], ["Si", "1d", 0, 0, 0.5], ["Si", "2g", 0, 0.5, 0.868]], "relaxed_in": "r²SCAN", "starting_structure": "a calculated one from the Alexandria database", "slab": {"atoms": 50, "thickness_A": 12.6, "surface_cell": {"a": 5.83, "b": 11.51, "gamma": 90.0}}}, "values": {"surface_energy_J_per_m2": 1.37, "work_function_eV": 4.24, "tensile_surface_stress_averaged_over_directions_N_per_m": 1.8, "outer_atoms_move_out_from_slab_middle_A": {"Si": -0.17, "Pt": -0.26}}, "ground_state": {"method": "r²SCAN", "program": "dft", "energy_above_hull_meV_per_atom": 0, "magnetic_order": "none"}, "run_times": {"this_property": ["The learned potential PET-OMat, first guess at the structure, which DFT may not use (10 atoms): 13 s on 4 vCPUs (AMD EPYC).", "The learned potential PET-OMat, screening and relaxations of candidate slabs, 3 runs (at most 112 atoms): from 27 s (1 face) to 5.3 min (13 faces) on 16 vCPUs (AMD EPYC), summing to 6.2 min.", "r²SCAN relaxation in a fixed cell, 3 runs (cell with vacuum): from 23 s (20 atoms, 81 k-points, 5 steps) to 2.3 min (50 atoms, 28 k-points, 7 steps) on 16 vCPUs, summing to 3.2 min.", "r²SCAN single point, 6 runs: from 17 s (10 atoms, 1,344 k-points) to 3.7 min (50 atoms, 50 k-points, cell with vacuum) on 16 vCPUs, summing to 6.3 min.", "Together these used 4.2 vCPU-hours.", "These runs were for 3 cuts of its faces together."]}}